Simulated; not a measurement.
{"formula": "Si", "space_group": "Fd-3m", "property": "point defect", "of": {"defect": "interstitial Pt"}, "method": {"name": "HSE06 supercell at one k-point, with the atoms relaxed from where r²SCAN left them after a search in PBEsol, and corrected for its size, with r²SCAN's changes of energy in a larger supercell of 128 atoms", "program": "VASP 6.6.1, with our DFT code for the band gap and the permittivities, our DFT code for the step to the valence-band top, and pydefect 0.10.1 for the correction", "known_error": "Twelve levels of V to Ni in five semiconductors, none an oxide or halide, lay 0.2 eV too near the valence band on average and up to 0.75; those tests had no larger supercell, no relaxation in the hybrid and no 4d or 5d guest. This method failed a later check on impurities of many sorts, though it would have passed without the cases in Ge. It missed 11 of 52 measured levels, and we allowed at most a fifth. With each missed one put at a band edge, it was off by 17% of the gap on average, and a guess of mid-gap by 24%. That leaves out 54 more, which it hadn't settled or hadn't been run for. Of the 33 in hosts other than Ge it missed 2, and was off by 9%, against that guess's 24%. Any check of this hybrid's levels against measurement, here or in the notes, used r²SCAN's step from the supercell's highest filled level to the valence-band top. None was repeated with the hybrid's own step, which is used here. That step is calculated in our DFT code, and is taken to be the same in VASP."}, "notes": ["Each charge's spin was chosen at a k-point that splits degenerate levels, and in PBEsol unless another came close there, so a higher one may be the true one. Only its likeliest places were calculated, so a lower one may have been missed. Only the nearest neighbours are listed, so longer bonds may be left out.", "Spin–orbit coupling is left out, though it is strong in the 5d shell of Pt, so any level or spin that involves that shell is less sure."], "caution": "Some of these results are doubtful; see the notes after them.", "values": {"host_band_gap_eV": 1.15, "stable_charges": [0], "further_charges_may_be_stable": true, "transition_levels": []}, "structure": {"origin_choice": 2, "cell": {"a": 5.444}, "sites": [["Si", "8a", 0.125, 0.125, 0.125]], "relaxed_in": "r²SCAN", "starting_structure": "a measured one from the Crystallography Open Database"}, "ground_state": {"method": "r²SCAN", "program": "our DFT code", "energy_above_hull_meV_per_atom": 0, "magnetic_order": "none"}, "notes_on_the_results": {"notes": ["Charges from +4 to −2 were calculated, in a supercell of 54 atoms whose images lie 11.5 Å apart. There, at one mean-value k-point, away from Γ, VASP relaxed 14 defect structures with PBEsol, and then, with r²SCAN, the best at each charge that the defect held. A relaxation stops, often at its first step in the second functional, once it is predicted to gain under 4 meV more in the first or 8 meV in the second, and that gain is counted. One that runs out of steps may have up to 50 meV left. The size correction (after Kumagai and Oba) uses a static permittivity of 11.7.", "VASP then relaxed the perfect cell and seven of the defect's structures in HSE06, on the same lattice. The perfect cell's atoms hardly moved. The valence-band top is the perfect cell's highest level, moved by HSE06's own step from its k-point to the true top, and the gap of 1.1 eV is HSE06's by our DFT code. The step from the perfect cell's highest filled level to the valence-band top is 0.23 eV, by two HSE06 runs in our DFT code on r²SCAN's structures: the perfect supercell at its one k-point, and the crystal's own cell on a k-mesh. Having only one k-point shifts that level, usually downwards through the exact exchange, and counting the step from it cancels that error.", "A carrier is widely spread in the hybrid. In so small a cell its exchange with itself and the size correction then make its level too deep, so that isn't settled.", "A charge of +1 or +2 isn't counted, since its last carriers may belong to the host, and stay near the defect only in so small a cell. But it may be a real state of the defect.", "With r²SCAN, VASP also relaxed the states that are stable or nearly so in a larger supercell, of 128 atoms whose images lie 15.4 Å apart, and corrected them likewise. That changed their energies by +0.02 eV at +2, +0.01 eV at +1 and +0.05 eV at 0. HSE06 wasn't run in that cell, and its energies at those charges are given the same changes.", "As the Fermi level rises through the gap, the defect's charge seems to go from +2 to +1, then 0. (+2/+1) isn't settled, and came out 0.05 eV above the valence-band top and 1.09 eV below the conduction-band bottom. (+1/0) isn't settled, and came out 0.08 eV above the valence-band top and 1.06 eV below the conduction-band bottom. No negative state was found to be stable in the gap (though the crossing (0/−1) lies only 0.29 eV inside the conduction band).", "Counting from the valence-band top, the study from r²SCAN's energies, in the same gap, has no level in the gap.", "At a charge of +2, it has 6 Si at 2.36 to 2.43 Å. At a charge of +1, with one unpaired electron and 43% of the atoms' spin on one Pt and two Si, it has 6 Si at 2.39 to 2.43 Å. At a charge of 0, it has 6 Si at 2.38 to 2.46 Å.", "The defect's own relaxation in HSE06 gained 0.01 eV at +4, 0.02 eV at +3, 0.02 eV at +2, 0.02 eV at +1, 0.01 eV at 0, 0.01 eV at −1 and 0.01 eV at −2. At a charge of +2 a carrier has a wide orbital, which in so small a cell gains up to 0.12 eV too much by exchange with itself, so it may be bound that much less.", "Where Pt has a partly filled d or f shell, its levels are less sure, since its starting structures and spins come from semilocal functionals, and a hybrid too can misplace such a shell. That near the valence-band top, and at so high a charge, (+2/+1) may not lie in the gap at all, given the error of the correction for the cell's size.", "The functionals r²SCAN, HSE06 and DD-RSH-CAM agree that this defect stays neutral, with no donor or acceptor level. Further charges may be stable in each. These results aren't independent: each hybrid starts from r²SCAN's structures and spins and tries no other charge, and r²SCAN takes HSE06's band edges.", "The remaining notes are on the crystal's structure and ground state.", "At its size, the gap in r²SCAN is typically 20 to 40% too narrow, by our tests, and can be under half the real one."]}, "run_times": {"this_property": ["Our DFT code, r²SCAN single point (2 atoms, 6×6×6 k-mesh): 5 s on 4 vCPUs (Intel Xeon).", "Our DFT code, HSE06 single point with band energies (2 atoms, 7×7×7 k-mesh, bands at 3 k-points): 4 s on 16 vCPUs (Intel Xeon).", "Our DFT code, r²SCAN single point with band energies (2 atoms, 432 k-points, bands at 4 k-points): 5 s on 4 vCPUs (Intel Xeon).", "Our DFT code, r²SCAN DFPT Γ-point phonons, permittivity and Born charges with their ground state (2 atoms, 7×7×7 k-mesh, 12×12×12 k-mesh for the density and further k-points of its own for the field's response): 14 s on 4 vCPUs (Intel Xeon).", "pydefect, finite-size charge corrections, 26 runs: 2 to 4 s each on 4 vCPUs (AMD EPYC), summing to 62 s.", "Our DFT code, HSE06 single point of the perfect supercell for the step to the valence-band top (54 atoms, 1 k-point): 16 s on 16 vCPUs (Intel Xeon).", "Our DFT code, HSE06 single point with band edges for the step to the valence-band top (2 atoms, 576 k-points): 12 s on 16 vCPUs (Intel Xeon).", "Its runs, timed or not, include those on the perfect crystal, and the semilocal search for the defect's structures."]}}